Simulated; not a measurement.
{"material": "amorphous SiO₂/largely crystalline HfO₂ with an oxide layer of 75% Sn and 25% Ag", "family": "dipole layers between amorphous silica and largely crystalline hafnia", "design": {"dopant": "Sn", "codopant": "Ag", "share": 25}, "added_cations_1e14_per_cm2": {"Ag": 1.81, "Sn": 5.44}, "method": "Learned potentials made this structure. NEP89 quenched the two films, and PET-MAD relaxed them, and then, with every mass set to 25 u, melted the middle of the stack at 5000 K, held it at 3200 K for 4.5 ps, cooled it to 1400 K in 9 ps and then to 100 K, and relaxed it. r²SCAN at 500 eV (PAW, Γ point, dipole correction) then relaxed it for up to 12 steps, towards 0.12 eV/Å. Atoms tagged 0 stayed where the potentials put them, and those tagged 2 moved as one body. The undoped stacks' and crystalline oxides' values were calculated beforehand in the DFT code, with the same PAW files. A threshold shift is the vacuum step of a blank, which is the same stack with a layer of HfO₂, less this stack's.", "check_against_measurements": "This method missed its check: for six elements, differences between mean shifts were 0.32 V off, where 0.25 was allowed and predicting no change gives 0.44. That supports a large change's direction, and not its size. The other quantities are unchecked. No measured shift was compared for Ag. No measured shift was compared for Sn.", "limits": "There is no silicon channel, gate metal or fixed charge, and the layer was put at the interface by hand. The potentials have no explicit long-range electrostatics. PET-MAD's energies favour large dipoles more than r²SCAN's do, so it probably exaggerates differences between layers. The slab's free faces can set its gap. The melt's height is fixed by an assumed volume for each oxide, which the added thickness mostly repeats.", "note": "This is one small glass. Its step scatters from glass to glass by 0.6 to 1.2 V, depending on the layer, so only the mean of many is a prediction. A state's shares are as the DFT code divides it among the atoms, and another division would give other shares.", "zero_of_the_shifts": "The blank only adds HfO₂ to HfO₂, which should shift nothing, yet its vacuum step lies 0.26 ± 0.05 V from that of the stack with no layer, for an unknown cause. So the zero of these shifts is unsure by about that much, and those from the blank were mostly more negative than the measured ones. This layer's mean shift is negative from the blank and positive from the stack with no layer, so the calculation doesn't show which way it moves a threshold.", "threshold_shift_of_all_cells_V": {"mean": -0.268, "standard_error": 0.071, "cells": 116, "mean_from_the_stack_with_no_layer": 0.018}, "r2SCAN": {"vacuum_step_hafnia_less_silica_eV": -0.25, "slab_gap_eV": 2.364, "highest_filled_state_shares": {"Si": 0.0, "O": 0.94, "Hf": 0.06, "Sn": 0.0, "Ag": 0.0}, "lowest_empty_state_shares": {"Si": 0.04, "O": 0.56, "Hf": 0.04, "Sn": 0.22, "Ag": 0.14}, "threshold_shift_V": -0.911, "largest_force_left_eV_per_angstrom": 0.105, "dopants": {"Ag": {"effective_coordination_number": 3.25, "oxygen_bond_angstrom": 2.373, "share_of_its_oxygens_on_Si": 0.5, "share_of_its_oxygens_on_Hf": 0.5}, "Sn": {"effective_coordination_number": 5.26, "oxygen_bond_angstrom": 2.049, "share_of_its_oxygens_on_Si": 0.52, "share_of_its_oxygens_on_Hf": 0.52}}, "Si_O_Si_bridges": 38, "oxygens_on_one_Si": 20, "O_O_bonds": 0}, "structure_from_the_learned_potentials": {"cell_angstrom": [10.5, 10.5, 30.0], "elements": "Si Si O O Si O Si O Si Si O O O O O O Si O O Si O O Si O O O O O Si O O O O Si O O Si Si O O Si O Si Si O O Si Si O O O O O O Si O O O O O O O Si O O Si O Si Si O O Si O O O O O O Hf O Hf O O O Hf O O O O O O O Hf O O Hf O O O Hf O Hf Hf Hf Hf O Hf O Hf Hf O Hf O O O O O Hf O O Hf Hf O O Hf Hf O O O O O O O O O Hf Hf O O O Hf O Hf Hf Sn O O O O O Ag O Sn Sn Ag O Sn O Sn O O O Sn O O", "tags": "010100001110000111011110010011111110011000011100010101100011100111101110222111122111211111221222111121221221211221212112212121111211122211211112111111111111111111111", "positions_angstrom": [[4.026, 0.804, 6.391], [8.627, 3.517, 10.875], [7.85, 9.579, 5.545], [8.286, 4.553, 9.6], [6.425, 9.243, 6.302], [7.815, 1.216, 8.758], [9.622, 6.257, 6.22], [5.628, 2.714, 9.038], [2.945, 5.742, 13.236], [0.894, 2.827, 10.553], [8.685, 5.524, 14.626], [0.784, 2.546, 5.7], [5.471, 4.987, 5.751], [0.204, 5.222, 5.52], [9.85, 6.064, 7.839], [3.964, 6.954, 13.408], [6.638, 1.73, 9.778], [3.386, 10.246, 12.241], [6.724, 6.075, 7.812], [7.119, 5.692, 9.339], [2.464, 7.996, 11.274], [10.48, 7.184, 11.617], [7.355, 0.125, 14.242], [9.876, 7.841, 5.873], [8.093, 5.905, 5.71], [3.852, 4.308, 13.083], [2.8, 4.302, 5.639], [1.184, 4.244, 7.712], [7.821, 4.877, 13.42], [5.699, 0.53, 10.268], [1.327, 6.502, 9.396], [0.461, 4.326, 10.06], [1.263, 2.92, 16.043], [4.776, 4.032, 9.303], [5.711, 5.169, 9.952], [3.598, 0.368, 7.924], [8.024, 10.09, 8.668], [1.41, 6.806, 10.992], [2.009, 5.44, 14.478], [4.524, 2.376, 6.235], [1.084, 0.961, 6.003], [5.212, 10.276, 5.918], [9.383, 9.387, 6.114], [7.405, 8.334, 11.04], [9.848, 2.389, 10.836], [1.808, 1.989, 9.515], [1.238, 4.073, 6.101], [2.177, 0.593, 8.713], [4.113, 4.438, 7.892], [5.016, 4.442, 16.027], [6.049, 7.687, 5.904], [2.124, 5.621, 11.86], [2.629, 0.649, 5.522], [8.126, 9.505, 10.177], [1.324, 1.502, 16.807], [6.734, 9.429, 7.905], [9.28, 9.691, 7.72], [1.032, 0.646, 7.591], [7.299, 2.609, 10.956], [1.85, 2.773, 11.93], [4.543, 2.103, 12.554], [10.432, 10.447, 5.422], [4.257, 4.004, 6.334], [8.978, 8.86, 19.67], [8.783, 4.437, 12.194], [2.162, 9.561, 11.4], [0.795, 9.902, 12.225], [0.467, 5.274, 8.732], [3.436, 3.15, 11.922], [7.504, 7.024, 10.131], [2.063, 9.986, 9.845], [6.55, 6.152, 6.218], [5.413, 9.831, 23.767], [7.879, 8.411, 22.424], [2.863, 9.954, 23.88], [5.871, 8.624, 11.616], [4.84, 5.541, 19.018], [0.198, 1.293, 21.926], [1.846, 4.805, 16.309], [10.386, 9.982, 23.923], [9.715, 1.408, 23.57], [8.913, 0.041, 17.204], [0.217, 8.229, 21.932], [4.242, 1.989, 15.41], [9.482, 4.745, 23.437], [2.843, 1.296, 17.512], [8.105, 8.185, 12.5], [7.394, 6.467, 20.31], [2.978, 4.054, 17.808], [0.263, 4.851, 21.888], [2.974, 6.612, 23.808], [7.903, 4.56, 22.253], [2.418, 1.259, 19.553], [0.478, 3.071, 23.716], [8.348, 6.437, 23.898], [6.634, 10.016, 22.197], [6.505, 10.02, 20.188], [7.236, 5.751, 17.813], [5.259, 5.162, 21.623], [5.134, 6.235, 17.024], [5.442, 1.355, 21.961], [1.74, 7.42, 18.203], [4.118, 8.294, 23.318], [1.808, 3.067, 22.191], [4.757, 8.897, 19.757], [2.631, 8.321, 21.904], [1.519, 10.017, 22.274], [5.849, 8.091, 18.22], [4.17, 1.108, 23.571], [6.013, 1.515, 19.831], [1.951, 6.252, 19.851], [9.54, 8.086, 23.475], [0.288, 6.497, 23.779], [1.186, 10.276, 20.156], [2.708, 4.859, 21.963], [6.757, 3.039, 20.861], [5.695, 1.798, 24.578], [3.182, 4.627, 19.787], [0.868, 0.331, 15.797], [8.565, 3.017, 24.279], [6.844, 6.386, 22.38], [6.524, 4.676, 19.789], [7.954, 0.927, 22.849], [8.804, 3.537, 16.865], [4.237, 4.995, 23.472], [8.891, 5.481, 16.564], [8.767, 7.627, 16.939], [5.271, 8.244, 21.604], [0.37, 5.799, 17.157], [3.394, 3.072, 23.641], [0.56, 1.457, 18.266], [4.119, 0.244, 19.89], [0.53, 8.921, 17.784], [5.466, 6.824, 23.754], [2.648, 1.203, 22.049], [1.601, 6.521, 22.209], [5.82, 7.554, 13.585], [8.244, 1.352, 19.218], [5.926, 4.35, 24.258], [1.83, 3.102, 20.161], [7.812, 1.856, 17.27], [4.263, 2.723, 19.508], [7.766, 7.714, 18.7], [6.755, 2.864, 23.339], [4.508, 2.651, 17.35], [5.776, 1.029, 17.73], [7.207, 1.203, 15.416], [3.697, 3.71, 10.456], [0.272, 8.08, 14.719], [6.435, 3.242, 18.266], [2.223, 0.647, 14.061], [3.062, 6.52, 16.902], [5.352, 0.112, 12.132], [5.226, 3.237, 14.312], [5.28, 9.778, 16.43], [3.191, 8.552, 18.661], [9.949, 9.24, 16.098], [8.79, 9.824, 14.399], [9.851, 10.497, 19.081], [7.138, 0.734, 12.764], [6.656, 5.902, 12.972], [5.962, 9.62, 14.183], [10.002, 8.553, 12.986], [7.067, 3.531, 13.932], [5.879, 7.233, 15.532]]}, "structure_after_r2SCAN": {"cell_angstrom": [10.5, 10.5, 30.0], "elements": "Si Si O O Si O Si O Si Si O O O O O O Si O O Si O O Si O O O O O Si O O O O Si O O Si Si O O Si O Si Si O O Si Si O O O O O O Si O O O O O O O Si O O Si O Si Si O O Si O O O O O O Hf O Hf O O O Hf O O O O O O O Hf O O Hf O O O Hf O Hf Hf Hf Hf O Hf O Hf Hf O Hf O O O O O Hf O O Hf Hf O O Hf Hf O O O O O O O O O Hf Hf O O O Hf O Hf Hf Sn O O O O O Ag O Sn Sn Ag O Sn O Sn O O O Sn O O", "tags": "010100001110000111011110010011111110011000011100010101100011100111101110222111122111211111221222111121221221211221212112212121111211122211211112111111111111111111111", "positions_angstrom": [[4.026, 0.804, 6.391], [8.593, 3.476, 10.878], [7.85, 9.579, 5.545], [8.24, 4.504, 9.601], [6.425, 9.243, 6.302], [7.815, 1.216, 8.758], [9.622, 6.257, 6.22], [5.628, 2.714, 9.038], [2.857, 5.589, 13.285], [0.871, 2.815, 10.533], [8.574, 5.323, 14.692], [0.784, 2.546, 5.7], [5.471, 4.987, 5.751], [0.204, 5.222, 5.52], [9.85, 6.064, 7.839], [3.828, 6.843, 13.484], [6.622, 1.712, 9.773], [3.395, 10.115, 12.326], [6.724, 6.075, 7.812], [7.1, 5.672, 9.34], [2.476, 7.958, 11.234], [10.5, 7.136, 11.63], [7.261, -0.011, 14.287], [9.876, 7.841, 5.873], [8.093, 5.905, 5.71], [3.811, 4.195, 13.114], [2.8, 4.302, 5.639], [1.184, 4.244, 7.712], [7.734, 4.775, 13.428], [5.674, 0.504, 10.234], [1.346, 6.476, 9.399], [0.428, 4.318, 10.051], [1.072, 2.681, 16.084], [4.76, 4.021, 9.312], [5.682, 5.175, 9.949], [3.598, 0.368, 7.924], [8.024, 10.09, 8.668], [1.424, 6.761, 11.001], [1.91, 5.208, 14.495], [4.524, 2.376, 6.235], [1.084, 0.961, 6.003], [5.212, 10.276, 5.918], [9.383, 9.387, 6.114], [7.406, 8.297, 11.044], [9.828, 2.366, 10.813], [1.794, 2.011, 9.473], [1.238, 4.073, 6.101], [2.177, 0.593, 8.713], [4.113, 4.438, 7.892], [4.913, 4.196, 16.081], [6.049, 7.687, 5.904], [2.103, 5.559, 11.868], [2.629, 0.649, 5.522], [8.102, 9.484, 10.171], [1.147, 1.262, 16.842], [6.734, 9.429, 7.905], [9.28, 9.691, 7.72], [1.032, 0.646, 7.591], [7.279, 2.546, 10.982], [1.821, 2.733, 11.9], [4.497, 1.995, 12.537], [10.432, 10.447, 5.422], [4.257, 4.004, 6.334], [8.738, 8.646, 19.699], [8.728, 4.379, 12.211], [2.157, 9.512, 11.437], [0.804, 9.817, 12.289], [0.467, 5.274, 8.732], [3.412, 3.073, 11.921], [7.519, 6.989, 10.135], [2.082, 10.04, 9.907], [6.55, 6.152, 6.218], [5.053, 9.589, 23.814], [7.518, 8.17, 22.471], [2.503, 9.712, 23.927], [5.864, 8.549, 11.615], [4.688, 5.263, 19.042], [-0.176, 1.056, 21.961], [1.696, 4.549, 16.327], [10.026, 9.74, 23.97], [9.354, 1.166, 23.617], [8.734, -0.156, 17.23], [-0.145, 7.977, 21.98], [4.073, 1.8, 15.409], [9.121, 4.503, 23.484], [2.663, 1.086, 17.545], [8.135, 8.158, 12.476], [7.09, 6.275, 20.39], [2.821, 3.846, 17.842], [-0.103, 4.608, 21.921], [2.614, 6.37, 23.854], [7.542, 4.318, 22.3], [2.189, 1.035, 19.6], [0.118, 2.829, 23.763], [7.987, 6.196, 23.945], [6.274, 9.774, 22.244], [6.249, 9.764, 20.222], [7.112, 5.507, 17.914], [4.867, 4.881, 21.615], [4.946, 6.01, 17.076], [5.082, 1.114, 22.008], [1.549, 7.144, 18.213], [3.758, 8.052, 23.365], [1.447, 2.825, 22.238], [4.516, 8.651, 19.77], [2.27, 8.079, 21.951], [1.159, 9.776, 22.32], [5.634, 7.835, 18.235], [3.809, 0.866, 23.618], [5.759, 1.263, 19.872], [1.773, 5.988, 19.854], [9.18, 7.845, 23.522], [-0.073, 6.255, 23.826], [0.914, 10.064, 20.209], [2.348, 4.617, 22.01], [6.464, 2.772, 20.923], [5.335, 1.556, 24.626], [3.042, 4.394, 19.932], [0.767, 0.049, 15.852], [8.205, 2.775, 24.326], [6.484, 6.144, 22.427], [6.369, 4.422, 19.834], [7.593, 0.686, 22.896], [8.608, 3.323, 16.924], [3.877, 4.753, 23.519], [8.736, 5.266, 16.628], [8.56, 7.414, 16.969], [4.91, 8.012, 21.642], [0.218, 5.552, 17.167], [3.034, 2.83, 23.688], [0.377, 1.206, 18.301], [3.865, -0.017, 19.918], [0.32, 8.646, 17.85], [5.106, 6.582, 23.801], [2.288, 0.961, 22.096], [1.241, 6.28, 22.256], [5.684, 7.433, 13.648], [8.024, 1.126, 19.271], [5.566, 4.108, 24.305], [1.634, 2.88, 20.21], [7.615, 1.654, 17.326], [4.029, 2.467, 19.533], [7.542, 7.475, 18.755], [6.395, 2.623, 23.386], [4.302, 2.434, 17.385], [5.557, 0.805, 17.75], [7.024, 1.106, 15.423], [3.703, 3.665, 10.471], [0.148, 7.899, 14.752], [6.243, 2.995, 18.325], [2.468, 0.198, 14.39], [2.908, 6.28, 16.908], [5.326, 0.017, 12.077], [5.146, 3.03, 14.364], [5.048, 9.564, 16.434], [2.981, 8.306, 18.652], [9.782, 9.012, 16.156], [8.705, 9.725, 14.462], [9.62, 10.282, 19.135], [7.061, 0.608, 12.806], [6.636, 5.878, 12.987], [5.918, 9.448, 14.243], [9.996, 8.48, 13.014], [6.928, 3.431, 13.847], [5.732, 6.987, 15.564]]}, "run_times": ["melt and quench of 2 cells with the learned potential PET-MAD, 64 runs (165 atoms): 2,189 to 5,012 s each on 4 vCPUs (AMD EPYC, Intel Xeon).", "r²SCAN relaxation, 127 runs (165 atoms): 136 to 1,533 s each on 16 vCPUs (AMD EPYC, Intel Xeon).", "HSE06 single point, 4 runs (165 atoms): 758 to 1,166 s each on 16 vCPUs (Intel Xeon)."]}